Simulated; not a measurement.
{"material": "amorphous Sb₃₅Te₄₂Se₂₃", "family": "selector and phase-change alloys", "design": {"base": "Te", "second": "Sb", "second_percent": 35, "third": "Se", "third_percent": 23, "fourth": null, "fourth_percent": 0}, "nominal_atomic_percent": {"Sb": 35.0, "Se": 23.0, "Te": 42.0}, "method": "One cell of this glass, which learned potentials quenched from the melt and DFT then relaxed. One cell's values scatter about the glass's. The melts were cooled under a load, which was chosen to bring six trial glasses near their measured densities. So fast a quench leaves more disorder than a real glass has, and the composition may really crystallise or unmix. The cells were relaxed in r²SCAN+rVV10 at one k-point, without spin, first by VASP and then more tightly by our DFT code, which moved this cell's atoms by up to 1.14 Å. The density, the neighbours, the spectrum and HSE06's levels are our DFT code's, of the cells as it left them. The moduli, the formation energy and any dielectric constant are VASP's, of the cells as VASP had left them. A cell counts as relaxed if no force is over 0.15 eV/Å. A learned potential proposes how the ions follow a strain or a field, and directions in which it slides are pinned. That can leave one cell's modulus a fifth too high. The moduli are Voigt's averages, an upper bound. Neighbours are counted within 0.4 Å of the sum of their covalent radii but not across four-membered rings, and their means are over the atoms. The mean bond length averages each kind of bond's median. The formation energy is from the elements' crystals and molecules, whose runs had their own cutoff and k-meshes, with no correction. The electrons' responses are plain r²SCAN's. The spectrum is our DFT code's, of independent electrons on a 2×2×2 mesh, with the empty bands raised by HSE06's shift. Tauc's line is fitted where α is 100,000 to 400,000 per cm. The index is at 1550 nm, from that spectrum alone. The index leaves out the defects' absorption, below the Tauc gap or under 0.25 eV in r²SCAN. From that cut up to the foot of the range of Tauc's fit, or to 0.2 eV above the cut if that is higher, ε₂ is capped by a curve of Tauc's form, (1 − cut/E)², which is scaled to meet the spectrum there, so that ε₂ falls to zero with no step. That shape is a choice. The cut, and the share of ε₂ that the cap keeps, are the whole glass's. A nearly gapless cell's index can be a fifth from the others'. In plain r²SCAN this cell's gap is 0.79 eV at Γ, but 0.70 eV on the spectrum's mesh, so a gap at Γ overstates its band gap.", "check_against_measurements": {"summary": "Against measurements on chalcogenide films and glasses, this method's mean error, and its root-mean-square error in a change, were: density 3% low and 4% (32 cases, and 1 with no value); Young's modulus 14% low and 20% (32 cases); index 7% high and 11% (18 cases); dielectric constant κ 4% high and 24% (8 cases, and 2 with no value); Tauc gap 22% low and 29% (27 cases). Over amorphous materials of all sorts, they were 1% high and 2% for 50 bond lengths, and 1% high and 13% for 53 coordination numbers. Between like materials the Tauc gap did no better than predicting no change. There were too few cases to judge dielectric constant κ. No formation energy or thermal conductivity was compared. The check didn't have the cap on the spectrum, or our DFT code's relaxation, spectra and levels, so the errors with those are untested.", "properties": {"density": {"bar": "met", "least_change_taken_as_resolved": "10%"}, "Young's modulus": {"bar": "missed, with an error in a change of 20%, against a bar of 13% and 44% for predicting no change", "least_change_taken_as_resolved": "22%"}, "refractive index": {"bar": "missed, with an error in a change of 11%, against a bar of 3.5% and 22% for predicting no change", "least_change_taken_as_resolved": "13%"}, "mean bond length": {"bar": "missed, with an error in a change of 2.7% among films, against a bar of 2% and 22% for predicting no change", "least_change_taken_as_resolved": "4%"}, "mean coordination number": {"bar": "missed, with an error in a change of 13% (15% among films), against a bar of 10% and 69% for predicting no change", "least_change_taken_as_resolved": "17%"}}, "failed": {"Tauc gap, between like materials": "an error in a change of 29%, against a bar of 9% and 24% for predicting no change"}}, "atoms_in_the_cell": {"Sb": 34, "Se": 23, "Te": 41}, "density_g_per_cm3": 5.688, "youngs_modulus_gpa": null, "mean_coordination": 2.592, "mean_bond_length_angstrom": 2.785, "formation_energy_ev_per_atom": -0.066, "static_dielectric_constant": 45.03, "refractive_index": 4.157, "tauc_gap_ev": 0.935, "bulk_modulus_gpa": null, "shear_modulus_gpa": null, "electronic_dielectric_constant": 16.007, "hse06_gap_between_levels_at_gamma_ev": 1.091, "failures": [], "structure_from_the_learned_potential": {"cubic_cell_side_angstrom": 14.653, "positions_angstrom": {"Sb": [[12.59, 13.531, 10.629], [9.471, 4.071, 9.772], [5.996, 13.101, 10.797], [6.433, 8.978, 9.52], [4.463, 3.325, 1.798], [3.722, 9.558, 5.914], [0.128, 12.77, 7.12], [9.778, 9.201, 12.686], [0.3, 5.236, 12.619], [13.404, 3.242, 9.555], [14.467, 8.566, 6.017], [3.185, 12.43, 14.462], [10.471, 12.705, 0.069], [1.82, 12.318, 10.721], [1.009, 6.34, 1.7], [6.829, 1.918, 11.479], [12.977, 1.151, 1.899], [7.203, 0.031, 7.054], [5.264, 5.099, 10.05], [2.924, 5.82, 5.203], [7.018, 11.799, 4.788], [2.025, 7.002, 9.161], [11.178, 1.328, 12.936], [6.308, 7.102, 13.053], [7.374, 4.816, 3.577], [10.966, 1.684, 5.206], [13.283, 9.792, 2.978], [10.949, 6.789, 1.204], [3.008, 1.469, 12.538], [8.732, 1.432, 1.945], [10.357, 8.197, 5.188], [13.185, 9.671, 9.48], [2.635, 8.686, 13.524], [0.717, 1.141, 4.918]], "Se": [[4.866, 5.638, 3.086], [13.449, 0.353, 6.467], [8.998, 3.263, 12.206], [5.666, 8.708, 4.366], [1.577, 4.41, 3.36], [8.299, 1.984, 5.831], [0.355, 14.197, 9.335], [5.254, 3.887, 12.376], [4.275, 7.49, 11.307], [2.134, 8.412, 4.218], [6.999, 3.682, 1.062], [13.435, 2.797, 3.993], [8.892, 12.936, 6.142], [13.669, 5.241, 0.488], [1.501, 13.869, 12.904], [12.643, 14.063, 14.23], [6.986, 2.999, 9.086], [7.567, 6.369, 10.503], [4.216, 7.195, 7.581], [12.137, 8.161, 7.371], [8.737, 0.019, 14.345], [3.723, 10.862, 12.291], [10.767, 14.577, 3.207]], "Te": [[11.006, 1.762, 8.895], [7.271, 5.758, 6.605], [1.553, 2.535, 7.285], [9.947, 5.369, 6.376], [6.067, 11.085, 1.006], [8.558, 10.998, 2.555], [7.468, 9.229, 6.202], [0.184, 8.011, 11.988], [2.136, 14.523, 1.899], [4.947, 0.599, 14.314], [6.494, 14.261, 2.717], [8.392, 14.289, 9.656], [8.907, 10.362, 8.853], [11.917, 9.382, 0.536], [2.898, 11.942, 4.249], [2.809, 13.755, 6.301], [11.176, 11.01, 4.418], [10.009, 12.274, 11.979], [12.877, 7.086, 3.875], [1.277, 10.506, 0.696], [1.29, 10.104, 8.293], [10.409, 8.356, 10.057], [11.025, 3.087, 0.559], [4.12, 0.411, 10.012], [0.987, 2.042, 0.585], [10.423, 4.148, 3.731], [9.472, 6.434, 13.47], [1.982, 4.347, 10.232], [0.411, 5.954, 6.958], [5.016, 1.574, 4.098], [2.812, 5.555, 14.296], [14.426, 13.407, 2.965], [13.959, 11.354, 11.918], [4.031, 3.387, 6.525], [12.21, 5.363, 10.938], [8.486, 7.389, 2.763], [11.957, 11.981, 8.305], [5.212, 11.531, 8.628], [5.119, 8.493, 0.868], [13.944, 1.961, 12.023], [7.011, 9.779, 12.279]]}}, "structure_relaxed_by_dft": {"cubic_cell_side_angstrom": 14.837, "positions_angstrom": {"Sb": [[12.66, 13.659, 10.555], [9.401, 4.211, 9.875], [6.049, 13.146, 11.054], [6.359, 8.893, 9.841], [4.37, 3.767, 1.906], [3.811, 9.57, 5.849], [0.082, 12.571, 7.158], [9.639, 9.256, 13.095], [0.168, 5.277, 12.425], [13.476, 3.041, 9.496], [14.334, 8.495, 6.128], [3.016, 12.64, 14.392], [10.77, 12.803, 0.145], [1.745, 12.475, 10.723], [1.193, 6.359, 1.448], [7.03, 1.809, 11.816], [13.328, 1.005, 1.742], [7.12, 14.707, 7.514], [5.323, 5.145, 10.402], [2.768, 5.748, 5.323], [6.819, 12.291, 4.996], [2.035, 6.762, 9.034], [11.105, 1.302, 13.01], [5.878, 7.317, 13.601], [7.44, 5.391, 3.612], [11.535, 1.727, 5.154], [13.386, 10.025, 2.941], [11.076, 6.92, 1.156], [3.182, 1.602, 12.643], [9.237, 1.477, 1.926], [10.177, 8.579, 4.963], [13.239, 9.682, 9.628], [2.15, 8.91, 13.875], [0.542, 1.173, 5.096]], "Se": [[4.789, 5.936, 3.329], [13.41, 0.314, 6.528], [9.127, 3.159, 12.566], [5.831, 8.938, 4.3], [1.503, 4.515, 3.254], [8.284, 1.811, 6.161], [0.288, 14.257, 9.197], [5.386, 3.769, 12.656], [4.096, 7.353, 11.628], [2.159, 8.205, 4.382], [7.025, 4.041, 1.442], [13.579, 2.953, 4.075], [8.86, 13.201, 6.336], [14.197, 4.996, 0.121], [1.525, 14.23, 12.868], [12.915, 14.17, 14.459], [7.116, 2.951, 9.449], [7.573, 6.439, 10.762], [4.206, 6.913, 7.689], [12.098, 8.342, 7.501], [8.969, 14.733, 14.631], [3.297, 10.684, 12.334], [10.976, 14.748, 3.203]], "Te": [[10.95, 1.903, 8.924], [8.617, 5.764, 7.46], [2.351, 2.829, 7.175], [10.918, 5.368, 6.038], [5.89, 11.526, 0.944], [8.165, 11.757, 2.565], [7.614, 9.427, 6.202], [14.769, 8.154, 12.272], [2.494, 14.791, 1.706], [4.885, 0.805, 14.721], [6.424, 14.73, 3.272], [8.464, 14.314, 10.015], [8.792, 10.268, 9.134], [12.342, 9.389, 0.395], [2.949, 11.858, 4.295], [2.669, 13.641, 6.368], [11.236, 11.179, 4.358], [10.315, 12.304, 12.256], [13.114, 7.324, 3.783], [0.996, 10.992, 0.618], [1.195, 10.223, 8.539], [10.403, 8.462, 10.478], [11.304, 2.976, 0.461], [4.351, 0.436, 10.24], [1.027, 2.111, 0.583], [10.266, 4.171, 3.595], [9.514, 6.463, 13.704], [2.119, 3.927, 9.715], [0.221, 5.88, 6.949], [4.666, 1.665, 4.476], [3.308, 5.475, 14.586], [0.083, 13.793, 3.142], [14.112, 11.654, 11.946], [6.392, 3.46, 5.881], [12.765, 5.538, 10.701], [8.813, 8.076, 2.414], [11.97, 11.941, 8.418], [5.315, 11.615, 8.862], [4.945, 8.899, 1.016], [13.949, 2.048, 12.092], [6.873, 9.856, 12.495]]}}, "structure_as_vasp_had_left_it": {"cubic_cell_side_angstrom": 14.837, "positions_angstrom": {"Sb": [[12.646, 13.695, 10.578], [9.47, 4.28, 9.908], [6.084, 13.214, 10.99], [6.316, 8.952, 9.846], [4.418, 3.835, 1.848], [3.733, 9.631, 5.858], [0.043, 12.598, 7.188], [9.715, 9.235, 12.965], [0.221, 5.273, 12.399], [13.505, 3.028, 9.455], [14.45, 8.602, 6.11], [3.072, 12.675, 14.411], [10.685, 12.811, 0.165], [1.789, 12.581, 10.743], [1.136, 6.319, 1.462], [7.028, 1.828, 11.813], [13.228, 1.024, 1.713], [7.263, 14.703, 7.288], [5.36, 5.164, 10.345], [2.825, 5.821, 5.272], [6.993, 11.902, 5.207], [2.051, 6.794, 9.061], [11.049, 1.292, 13.053], [5.984, 7.357, 13.535], [7.464, 5.268, 3.629], [11.436, 1.687, 5.113], [13.4, 10.041, 2.907], [10.922, 6.908, 1.2], [3.202, 1.687, 12.597], [9.016, 1.402, 1.999], [10.496, 8.449, 5.221], [13.377, 9.709, 9.777], [2.335, 8.934, 13.8], [0.488, 1.038, 5.006]], "Se": [[4.845, 6.001, 3.259], [13.334, 0.209, 6.447], [9.1, 3.168, 12.61], [5.768, 8.988, 4.353], [1.55, 4.487, 3.275], [8.169, 2.006, 6.153], [0.239, 14.317, 9.203], [5.345, 3.801, 12.633], [4.14, 7.435, 11.587], [2.128, 8.268, 4.301], [7.06, 4.089, 1.341], [13.537, 2.87, 4.045], [9.04, 13.071, 6.322], [14.201, 4.894, 0.087], [1.539, 14.244, 12.885], [12.853, 14.144, 14.449], [7.169, 3.037, 9.47], [7.591, 6.49, 10.714], [4.22, 6.983, 7.728], [12.192, 8.353, 7.521], [8.869, 14.748, 14.62], [3.386, 10.819, 12.269], [10.87, 14.716, 3.19]], "Te": [[10.947, 1.969, 8.86], [8.698, 5.824, 7.507], [2.413, 2.952, 7.032], [10.943, 5.314, 6.021], [5.964, 11.509, 1.018], [8.257, 11.639, 2.658], [7.598, 9.267, 6.347], [14.732, 8.148, 12.521], [2.462, 0.009, 1.628], [4.876, 0.851, 14.689], [6.512, 14.612, 3.298], [8.455, 14.418, 9.926], [8.796, 10.29, 9.078], [11.972, 9.499, 0.495], [2.924, 11.92, 4.311], [2.654, 13.671, 6.415], [11.364, 11.143, 4.482], [10.286, 12.287, 12.26], [13.023, 7.352, 3.82], [1.1, 10.944, 0.622], [1.212, 10.187, 8.536], [10.439, 8.432, 10.344], [11.252, 2.971, 0.487], [4.319, 0.476, 10.197], [0.905, 2.209, 0.556], [10.336, 4.146, 3.515], [9.436, 6.465, 13.698], [2.204, 3.91, 9.618], [0.283, 5.964, 6.915], [4.606, 1.623, 4.18], [3.234, 5.608, 14.525], [0.079, 13.755, 3.067], [14.141, 11.675, 11.961], [5.675, 2.822, 6.493], [12.879, 5.588, 10.592], [8.659, 7.833, 2.711], [12.021, 11.892, 8.476], [5.307, 11.639, 8.834], [5.032, 8.884, 1.004], [13.926, 2.057, 12.07], [6.929, 9.918, 12.502]]}}, "notes_on_the_results": {"why_null": "Values of youngs_modulus_gpa, bulk_modulus_gpa and shear_modulus_gpa that aren't known to be sound are left out."}, "run_times": ["melt and quench on a learned NEP in LAMMPS, and an anneal on PET-MAD-S 1.6, 6 runs (97 to 102 atoms): 911 to 1,499 s each on 4 vCPUs (AMD EPYC).", "r²SCAN+rVV10 relaxation in our DFT code, 6 runs (97 to 102 atoms): 146 to 658 s each on 8 vCPUs (Intel Xeon).", "r²SCAN optical spectrum and HSE06 levels in our DFT code, 6 runs (97 to 102 atoms): 147 to 313 s each on 16 vCPUs (AMD EPYC, Intel Xeon)."]}